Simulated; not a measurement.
{"material": "amorphous In₀.₈Ti₀.₂O₁.₆ on GaN", "family": "amorphous insulators on GaN and silicon carbide", "design": {"channel": "GaN", "host": "In", "guest": "Ti", "share": 0.2, "nitrogen": 0}, "what": "band alignment of amorphous In₀.₈Ti₀.₂O₁.₆ on GaN(0001)", "method": "The line-up is the mean of 10 stacks in r²SCAN, and the insulator's edges are the median of 6 vibrating cells in dielectric-dependent PBE0. All were quenched with the learned potential PET-MAD. The channel's edges are HSE06's, with spin–orbit coupling. The code is our DFT code, but for the channel's lattice and spin–orbit shift and the permittivity, which are VASP's. The interfaces are abrupt, with no interlayer. A stack has a gap if r²SCAN gives it over 0.3 eV at its one k-point. The others are averaged in, and the barriers are unsound if they are the majority. The optical permittivity is from r²SCAN in VASP.", "check_against_measurements": {"summary": "Barriers for holes were compared with 18 photoemission values from three groups, mostly of simple oxides on GaN. A change of insulator within one group's values was 0.63 eV off, against 1.03 eV for predicting no change, but among the metal oxides alone it was hardly better than predicting no change. Barriers for electrons failed the same check (1.6 eV off, no better than no change), and oxynitrides, the interface's own dipole and the other properties are unchecked.", "properties": {"barrier for holes": {"bar": "missed, with an error in a change of 0.63 eV, where 0.5 was allowed and predicting no change gives 1.03", "least_change_taken_as_resolved": "0.65 eV"}}, "failed": {"barrier for electrons": "an error in a change of 1.63 eV, against a bar of 0.50 and 1.60 for predicting no change"}}, "known_limit": "Against 12 measured cases on GaN and SiC, ten of this method's conduction edges were within about 0.8 eV, as often high as low. MgO's was about 3 eV too low, and that of an oxide of Al and Ti 1.5 eV too high. So a change in the barrier for electrons between insulators was no better than predicting none.", "caveats": ["By our own rule, a cell is partly crystallised if its cations' strongest Bragg peak is over half a perfect crystal's. Glassy ones have 0.15 to 0.4 of it, and some lie between.", "The hybrid's gaps of these glasses can miss those of real films by about 2 eV either way. Silica's is 9.9 eV against a measured 8.9 (Afanas'ev and Stesmans, 2000), and MgO's barriers on GaN are 2.3 eV for holes and 0.1 for electrons, against a measured 1.2 and 2.8 (Supardan and colleagues, 2019)."], "percent_of_stacks_with_a_gap": 100.0, "channel_gap_ev": 3.154, "values": {"electron_barrier_ev": -1.044, "hole_barrier_ev": 1.059, "insulator_gap_ev": 3.169, "density_g_cm3": 5.986, "optical_permittivity": 4.39}, "standard_errors_of_sampling": {"electron_barrier_ev": 0.072, "hole_barrier_ev": 0.069, "insulator_gap_ev": 0.055, "density_g_cm3": 0.065, "optical_permittivity": 0.043}, "partly_crystallised_but_counted_with_the_rest": {"stacks": "1 of 10", "cells_of_the_glass": "0 of 6"}, "definitions": "The barrier for holes is the channel's valence edge less the insulator's, and that for electrons is the insulator's conduction edge less the channel's. By our own rule, the glass's valence edge passes over one filled level for every 20 anions, which in oxides usually puts it 0.2 to 0.7 eV under the highest, and with nitrogen can put it further. Its conduction edge passes over up to as many empty levels that are spread over fewer than ten atoms.", "run_times": ["r²SCAN and HSE06 on the channel's crystal in our DFT code (4 atoms): 11 s on 16 vCPUs (Intel Xeon).", "melt, quench and vibrations of the glass with PET-MAD, 6 runs (117 atoms): 2,919 to 3,316 s each on 4 vCPUs (AMD EPYC).", "r²SCAN relaxation of the glass in our DFT code, 6 runs (117 atoms): 172 to 987 s each on 16 vCPUs (AMD EPYC, Intel Xeon).", "levels of the glass in our DFT code, once with HSE06 and twice with dielectric-dependent PBE0, 6 runs (117 atoms): 412 to 1,124 s each on 16 vCPUs (AMD EPYC, Intel Xeon).", "melt and quench of the insulator on the channel with PET-MAD, 10 runs (294 atoms): 787 to 2,354 s each on 16 vCPUs (AMD EPYC, Intel Xeon).", "r²SCAN relaxation of the stack in our DFT code, 10 runs (384 atoms): 371 to 877 s each on 16 vCPUs (AMD EPYC, Intel Xeon)."]}